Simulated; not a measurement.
{"material": "amorphous Si₇₂B₂₈ oxynitride with 51% N", "nominal_atomic_percent": {"B": 11.28, "N": 30.45, "O": 29.26, "Si": 29.01}, "how_its_cells_were_made": "The learned potential PET-MAD-S 1.6 cooled 6 melts of about 101 atoms (starting temperature 3800 to 4400 K) at 110 to 120 K/ps, with its pressure corrected to DFT's, to 45% of their starting temperature, and then to 300 K in a few ps. VASP, in r²SCAN+rVV10 without spin, then relaxed each glass's atoms and volume at 0 K. Springs kept the hot anions from pairing. So fast a quench leaves more disorder than a real glass has, and the composition may really crystallise or unmix.", "cell": "Number 3 of 6. One cell's values scatter about the glass's.", "atoms_in_the_cell": {"B": 11, "N": 31, "O": 30, "Si": 30}, "structure": {"method": "A learned potential's quench, last relaxed in r²SCAN+rVV10 by our DFT code.", "cubic_cell_side_angstrom": 10.468, "positions_angstrom": {"B": [[6.29, 2.29, 10.04], [1.19, 10.05, 9.47], [1.1, 8.25, 0.46], [7.18, 7.21, 0.41], [4.25, 6.11, 8.55], [4.46, 5.86, 6.03], [6.29, 1.99, 6.25], [0.41, 1.91, 9.35], [1.9, 0.13, 7.69], [5.81, 7.92, 6.67], [9.0, 7.17, 9.09]], "N": [[2.05, 7.5, 10.16], [9.2, 8.52, 8.5], [5.35, 1.28, 9.92], [7.72, 2.21, 6.48], [5.99, 1.11, 5.15], [6.04, 9.16, 3.78], [3.91, 9.92, 9.42], [9.25, 10.29, 1.91], [10.15, 6.39, 8.6], [6.19, 3.62, 9.39], [7.92, 9.96, 6.3], [0.64, 3.26, 8.98], [2.14, 3.05, 6.74], [3.53, 5.42, 4.92], [3.47, 2.17, 4.61], [4.53, 5.27, 7.44], [3.21, 5.94, 2.08], [9.95, 4.15, 6.62], [3.96, 5.6, 9.9], [7.58, 2.17, 0.23], [0.12, 7.72, 6.02], [5.1, 2.55, 6.89], [1.33, 9.7, 0.37], [5.39, 1.19, 2.44], [1.28, 0.84, 8.81], [5.43, 3.65, 3.94], [8.66, 4.06, 8.68], [5.29, 6.96, 5.75], [2.55, 3.62, 2.88], [1.28, 1.0, 2.71], [1.57, 9.15, 8.22]], "O": [[1.39, 6.94, 3.76], [7.95, 4.44, 3.19], [6.1, 6.32, 3.36], [0.17, 4.79, 2.52], [6.85, 9.73, 9.01], [1.48, 4.84, 0.42], [5.67, 4.62, 1.54], [3.88, 7.86, 3.76], [2.85, 0.51, 6.8], [3.49, 9.79, 2.15], [10.46, 7.79, 1.1], [5.79, 9.48, 0.96], [7.88, 6.78, 9.77], [2.8, 1.42, 0.64], [3.37, 2.68, 8.99], [9.99, 1.42, 10.24], [6.9, 4.56, 6.85], [1.97, 5.2, 8.4], [3.98, 7.46, 8.29], [5.85, 6.92, 0.58], [7.83, 7.93, 1.35], [10.24, 1.42, 6.62], [9.35, 7.82, 3.42], [5.44, 9.24, 6.41], [9.2, 0.87, 4.36], [9.4, 2.49, 2.1], [8.6, 4.64, 0.74], [0.6, 9.47, 3.98], [0.71, 2.7, 4.58], [6.89, 7.7, 7.44]], "Si": [[0.51, 2.86, 6.16], [0.21, 7.93, 4.41], [5.24, 1.92, 3.85], [2.27, 5.84, 9.92], [5.43, 7.58, 4.13], [5.58, 10.08, 9.94], [7.81, 3.79, 10.05], [3.69, 1.26, 9.78], [4.69, 5.8, 0.96], [7.74, 9.08, 7.8], [1.92, 2.24, 3.63], [3.75, 3.95, 4.1], [6.41, 9.96, 5.29], [8.91, 1.36, 1.0], [3.47, 2.02, 6.36], [9.19, 4.11, 2.17], [2.26, 0.18, 1.54], [10.19, 4.66, 8.34], [8.81, 0.95, 5.94], [10.27, 0.24, 3.3], [0.08, 7.86, 7.6], [2.17, 3.54, 8.34], [8.29, 3.73, 7.05], [5.64, 3.99, 7.77], [9.2, 8.51, 1.93], [3.0, 8.51, 9.07], [6.37, 4.75, 3.03], [1.75, 4.84, 2.01], [5.17, 10.04, 2.37], [2.95, 6.58, 3.67]]}}, "density": {"method": "The volume that VASP's r²SCAN+rVV10 gave after the learned potential's quench.", "known_error": "It was 4% from the measured density (root mean square) in 45 oxide glasses and dense films.", "g_per_cm3": 2.72}, "thermal_conductivity": {"method": "Calculated by the harmonic theory of Allen and Feldman, in r²SCAN+rVV10 without spin, by our plane-wave PAW DFT code. That relaxed the cell's atoms again at its volume, to 0.003 eV/Å, and found its force constants by perturbation theory, at 500 eV and Γ. They were interpolated to 4×4×4 wavevectors, with the long-ranged forces of the Born charges. A mode's diffusivity sums its couplings to the others by the heat flux, and we gave that sum's delta function a Gaussian's standard deviation of 1.9 meV, which is four spacings of the lower half of the modes. The modes have Bose–Einstein statistics, and the structure is frozen at every temperature. Anharmonicity, the long free paths of sound waves, any electrons' heat and a film's interfaces are left out.", "known_error": "It usually reads low, and it failed its check on films. For about 55 bulk oxide glasses at room temperature, it gave a median 0.8 of the measured value, and 0.65 to 1.1 for eight in ten. About a quarter of those were measured as diffusivities, which we multiplied by our own heat capacities. For 19 oxide and nitride films the median was 0.8 too, but that range was 0.5 to 1.6, and it predicted the changes between one laboratory's films no better than assuming none. In–Zn and In–Ga–Zn oxides read 0.45 to 0.75, and no oxide of Hf or Zr could be checked. Other temperatures are nearly unchecked, and the cold values can be much lower still, as Si₃N₄'s was at 100 K.", "at_300_k_w_per_m_k": 1.07, "along_x_y_and_z_at_300_k_w_per_m_k": [1.14, 1.06, 1.02], "by_temperature_w_per_m_k": {"100 K": 0.43, "150 K": 0.658, "200 K": 0.834, "250 K": 0.969, "300 K": 1.07, "400 K": 1.22, "500 K": 1.31, "600 K": 1.38}}, "dielectric_response": {"method": "Perturbation theory in r²SCAN+rVV10 by our DFT code, on a shifted 2×2×2 mesh, with the ions' part from the harmonic modes at Γ. One soft mode can dominate that part in a cell.", "known_error": "These weren't themselves checked against measurements. In 356 oxide cells both constants were a median 2% above those of a method in VASP, whose static constant erred by about 25% against measured oxides. That one was 1.6 to 1.8 times too high for five of nine films with much La or Zr, and only 0.4 to 0.6 of the four highest measured constants, those of Nb₂O₅, SrTa₂O₆, LaLuO₃ and a bismuth borate.", "electronic_dielectric_constant": 3.21, "static_dielectric_constant": 6.3, "mean_born_charges_e": {"B": 2.15, "N": -2.15, "O": -1.85, "Si": 3.28}}, "run_times": ["r²SCAN+rVV10 relaxation, perturbation theory with a field and Allen–Feldman sums in our DFT code (102 atoms): 410 s on 16 vCPUs (AMD EPYC)."]}